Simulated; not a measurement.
{"material": "amorphous Al₅₃Y₄₇ oxynitride with 39% N", "nominal_atomic_percent": {"Al": 23.5, "N": 21.71, "O": 33.95, "Y": 20.84}, "how_its_cells_were_made": "The learned potential PET-MAD-S 1.6 cooled 6 melts of about 97 atoms (starting temperature 3400 to 4200 K) at 74 to 93 K/ps, with its pressure corrected to DFT's, to 45% of their starting temperature, and then to 300 K in a few ps. VASP, in r²SCAN+rVV10 without spin, then relaxed each glass's atoms and volume at 0 K. Springs kept the hot anions from pairing. So fast a quench leaves more disorder than a real glass has, and the composition may really crystallise or unmix.", "cell": "Number 2 of 6. One cell's values scatter about the glass's.", "atoms_in_the_cell": {"Al": 23, "N": 21, "O": 33, "Y": 20}, "structure": {"method": "A learned potential's quench, last relaxed in r²SCAN+rVV10 by our DFT code.", "cubic_cell_side_angstrom": 10.776, "positions_angstrom": {"Al": [[0.35, 7.01, 9.49], [5.05, 0.73, 1.34], [7.1, 4.72, 2.23], [3.0, 2.52, 5.37], [8.21, 10.14, 1.26], [8.01, 7.15, 5.36], [8.97, 5.73, 7.74], [0.97, 4.45, 8.09], [1.85, 1.3, 7.97], [2.68, 6.57, 7.36], [4.91, 5.06, 10.56], [3.24, 7.01, 10.68], [6.16, 1.69, 6.4], [3.93, 3.43, 8.0], [5.77, 8.73, 10.03], [4.43, 0.71, 9.38], [10.34, 0.12, 9.42], [2.31, 9.29, 9.04], [2.34, 1.33, 2.57], [6.99, 3.61, 8.82], [6.95, 2.04, 3.1], [3.62, 9.57, 0.92], [8.62, 8.75, 7.82]], "N": [[7.38, 5.88, 6.5], [7.99, 5.17, 9.22], [2.79, 1.06, 4.26], [5.2, 6.99, 10.45], [7.88, 6.28, 1.8], [10.2, 4.44, 7.15], [2.63, 4.71, 7.49], [3.17, 1.99, 9.01], [3.21, 0.6, 1.09], [5.11, 9.73, 2.05], [2.56, 8.15, 1.22], [7.61, 2.47, 7.37], [9.64, 7.36, 8.49], [0.23, 1.78, 8.86], [5.28, 4.29, 8.91], [6.8, 8.67, 8.45], [4.07, 9.62, 9.68], [4.62, 2.82, 6.27], [3.19, 5.21, 0.47], [10.64, 3.33, 0.93], [2.13, 7.44, 8.99]], "O": [[1.86, 6.8, 5.8], [10.54, 7.22, 0.46], [2.16, 10.32, 7.56], [0.5, 5.19, 9.62], [4.36, 6.36, 3.45], [5.46, 0.63, 7.91], [0.73, 0.78, 2.02], [9.19, 0.07, 10.76], [9.26, 9.23, 2.33], [5.28, 1.91, 2.63], [9.25, 10.41, 8.12], [6.16, 10.57, 5.64], [5.76, 0.81, 10.55], [8.05, 3.3, 2.6], [7.2, 1.9, 4.81], [7.81, 0.61, 2.48], [10.06, 0.39, 5.15], [0.97, 10.01, 10.0], [7.16, 8.95, 0.44], [3.55, 9.19, 5.14], [7.68, 2.55, 10.09], [2.87, 4.12, 4.55], [8.67, 8.62, 6.07], [9.31, 6.07, 4.69], [10.09, 3.23, 4.61], [4.39, 7.01, 6.96], [2.3, 3.02, 2.03], [6.22, 4.55, 3.87], [5.77, 4.39, 1.15], [0.93, 9.02, 3.62], [1.55, 2.04, 6.4], [7.27, 8.05, 4.02], [0.86, 6.04, 3.12]], "Y": [[0.61, 9.42, 1.45], [2.51, 7.56, 3.74], [4.92, 9.36, 7.03], [9.93, 2.04, 6.61], [1.07, 5.14, 1.13], [7.43, 0.71, 9.05], [8.05, 4.09, 5.18], [8.23, 10.17, 4.55], [6.08, 6.38, 8.24], [4.03, 4.22, 2.48], [5.96, 7.59, 2.31], [4.68, 5.18, 5.42], [1.4, 10.36, 5.26], [9.98, 2.21, 2.66], [9.57, 3.49, 9.88], [1.7, 2.05, 0.07], [4.66, 10.65, 4.05], [0.68, 5.01, 5.1], [9.63, 7.12, 2.84], [8.31, 7.0, 10.53]]}}, "density": {"method": "The volume that VASP's r²SCAN+rVV10 gave after the learned potential's quench.", "known_error": "It was 4% from the measured density (root mean square) in 45 oxide glasses and dense films.", "g_per_cm3": 4.27}, "thermal_conductivity": {"method": "Calculated by the harmonic theory of Allen and Feldman, in r²SCAN+rVV10 without spin, by our plane-wave PAW DFT code. That relaxed the cell's atoms again at its volume, to 0.003 eV/Å, and found its force constants by perturbation theory, at 500 eV and Γ. They were interpolated to 4×4×4 wavevectors, with the long-ranged forces of the Born charges. A mode's diffusivity sums its couplings to the others by the heat flux, and we gave that sum's delta function a Gaussian's standard deviation of 1.3 meV, which is four spacings of the lower half of the modes. The modes have Bose–Einstein statistics, and the structure is frozen at every temperature. Anharmonicity, the long free paths of sound waves, any electrons' heat and a film's interfaces are left out.", "known_error": "It usually reads low, and it failed its check on films. For about 55 bulk oxide glasses at room temperature, it gave a median 0.8 of the measured value, and 0.65 to 1.1 for eight in ten. About a quarter of those were measured as diffusivities, which we multiplied by our own heat capacities. For 19 oxide and nitride films the median was 0.8 too, but that range was 0.5 to 1.6, and it predicted the changes between one laboratory's films no better than assuming none. In–Zn and In–Ga–Zn oxides read 0.45 to 0.75, and no oxide of Hf or Zr could be checked. Other temperatures are nearly unchecked, and the cold values can be much lower still, as Si₃N₄'s was at 100 K.", "at_300_k_w_per_m_k": 0.962, "along_x_y_and_z_at_300_k_w_per_m_k": [0.953, 0.967, 0.967], "by_temperature_w_per_m_k": {"100 K": 0.441, "150 K": 0.639, "200 K": 0.784, "250 K": 0.888, "300 K": 0.962, "400 K": 1.06, "500 K": 1.11, "600 K": 1.14}}, "dielectric_response": {"method": "Perturbation theory in r²SCAN+rVV10 by our DFT code, on a shifted 2×2×2 mesh, with the ions' part from the harmonic modes at Γ. One soft mode can dominate that part in a cell.", "known_error": "These weren't themselves checked against measurements. In 356 oxide cells both constants were a median 2% above those of a method in VASP, whose static constant erred by about 25% against measured oxides. That one was 1.6 to 1.8 times too high for five of nine films with much La or Zr, and only 0.4 to 0.6 of the four highest measured constants, those of Nb₂O₅, SrTa₂O₆, LaLuO₃ and a bismuth borate.", "electronic_dielectric_constant": 4.2, "static_dielectric_constant": 16.7, "mean_born_charges_e": {"Al": 2.56, "N": -2.66, "O": -2.31, "Y": 3.65}}, "run_times": ["r²SCAN+rVV10 relaxation, perturbation theory with a field and Allen–Feldman sums in our DFT code (97 atoms): 559 s on 16 vCPUs (AMD EPYC)."]}